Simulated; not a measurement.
{"formula": "Sr2PdZn4Si3", "space_group": "P-4m2", "property": "relaxed structure and formation energy", "method": {"name": "r²SCAN", "program": "dft", "known_error": "On alloys and other crystals with few anions or none in our tests, it missed measured formation enthalpies by 0.05 eV per atom and volumes by 1.5% on average. Its competing phases and elements may have used any of our builds. Put on one zero, their energies agreed within 0.13 meV per atom in nine of ten, but about one magnetic run in fifty ended in another state."}, "notes": ["A learned potential took the relaxation's first steps, and DFT finished it. No distortion of lower symmetry was looked for, except any that an order of spins or orbitals brings, so the crystal may be unstable against one.", "The hull is built from a list of measured and predicted phases of these elements, in the same method. Most of those were relaxed by a learned potential and then loosely by DFT, which in a few left the potential's cell as it was.", "In our tests the cohesive energies of 22 transition metals missed by 0.4 eV per atom on average, and a compound carries its elements' errors in proportion.", "The states at the Fermi level are averaged over about 0.1 eV.", "A label such as Zn1 counts that element's sites, in the structure's order.", "Our list of phases has no other structure of this formula, so none was compared."], "structure": {"cell": {"a": 4.264, "c": 10.477}, "sites": [["Sr", "2g", 0, 0.5, 0.2496], ["Pd", "1a", 0, 0, 0], ["Zn", "1c", 0.5, 0.5, 0.5], ["Zn", "1d", 0, 0, 0.5], ["Zn", "2g", 0, 0.5, 0.8696], ["Si", "1b", 0.5, 0.5, 0], ["Si", "2g", 0, 0.5, 0.6336]], "relaxed_in": "r²SCAN", "before_relaxation": {"source": "a calculated one from the Alexandria database", "space_group": "P-4m2", "cell": {"a": 4.303, "c": 10.54}, "sites": [["Sr", "2g", 0, 0.5, 0.2494], ["Pd", "1a", 0, 0, 0], ["Zn", "1c", 0.5, 0.5, 0.5], ["Zn", "1d", 0, 0, 0.5], ["Zn", "2g", 0, 0.5, 0.8697], ["Si", "1b", 0.5, 0.5, 0], ["Si", "2g", 0, 0.5, 0.634]]}}, "values": {"formation_energy_eV_per_atom": -0.404, "energy_above_hull_meV_per_atom": 70, "cohesive_energy_eV_per_atom": 3.16, "band_gap_eV": 0.0, "states_at_fermi_level_per_eV_per_atom": 0.34, "unenhanced_sommerfeld_coefficient_mJ_per_K2_per_mol_of_atoms": 0.81, "density_g_per_cm3": 5.47, "volume_Å3_per_atom": 19.05, "magnetic_order": "none", "dimensions_of_bonding": 3, "is_polar": false, "nearest_neighbours_Å": {"Zn–Si": 2.47, "Pd–Zn": 2.53, "Sr–Si": 3.25}, "neighbours": {"Sr": "6 Si (4 at 3.25 and 2 at 3.37 Å), 8 Zn (4 at 3.26 and 4 at 3.38 Å) and 2 Pd at 3.37 Å [1 more Si at 4.02 Å]", "Pd": "4 Zn at 2.53 Å, 4 Si at 3.02 Å and 4 Sr at 3.37 Å [distorted cuboctahedron]", "Zn1 and Zn2": "4 Si at 2.55 Å, 4 Zn at 3.02 Å and 4 Sr at 3.38 Å", "Zn3": "3 Si (1 at 2.47 and 2 at 2.53 Å), 2 Pd at 2.53 Å and 4 Sr at 3.26 Å", "Si1": "4 Zn at 2.53 Å, 4 Pd at 3.02 Å and 4 Sr at 3.37 Å [distorted cuboctahedron]", "Si2": "5 Zn (1 at 2.47 and 4 at 2.55 Å) and 4 Sr at 3.25 Å"}, "lowest_mixture_of_other_formulas": [{"formula": "Sr4Zn51", "space_group": "R-3", "share_of_atoms": 0.328, "formation_energy_eV_per_atom": -0.219, "structure_is_from": "the Materials Project"}, {"formula": "Sr2PdSi3", "space_group": "Fmmm", "share_of_atoms": 0.313, "formation_energy_eV_per_atom": -0.701, "structure_is_from": "Alexandria"}, {"formula": "SrPdZnSi2", "space_group": "I-4m2", "share_of_atoms": 0.239, "formation_energy_eV_per_atom": -0.583, "structure_is_from": "OQMD"}, {"formula": "SrZn2Si2", "space_group": "I4/mmm", "share_of_atoms": 0.119, "formation_energy_eV_per_atom": -0.361, "structure_is_by_analogy": true}], "energy_above_that_mixture_meV_per_atom": 70}, "notes_on_the_results": {"notes": ["The formation energy is relative to fcc Sr (ferromagnetic in r²SCAN, unlike the real metal; the moments lower that metal by about 8 meV per Sr atom), fcc Pd (ferromagnetic in r²SCAN, unlike the real metal; the moments lower that metal by about 10 meV per Pd atom), hcp Zn and diamond Si.", "No lower state came from starting with parallel spins."]}, "run_times": {"relaxation_and_ground_state": ["The learned potential PET-MAD, first guess at the structure, which DFT may not use (10 atoms): 13 s on 4 vCPUs (AMD EPYC).", "r²SCAN single point, 5 runs (10 atoms): from 11 s (192 k-points, light settings) to 23 s (486 k-points) on 4 vCPUs (AMD EPYC), summing to 85 s.", "r²SCAN relaxation (10 atoms, 196 k-points, 6 steps): 29 s on 4 vCPUs (AMD EPYC).", "r²SCAN relaxation (10 atoms, 486 k-points, 5 steps): 16 s on 16 vCPUs (AMD EPYC).", "r²SCAN single point with band energies (10 atoms, 256 k-points, bands at 126 k-points): 13 s on 16 vCPUs (AMD EPYC).", "Together these used 16 vCPU-minutes."]}}